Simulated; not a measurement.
{"formula": "PdTe2", "space_group": "P-3m1", "property": "electric field gradients and quadrupole couplings", "method": {"name": "r²SCAN+rVV10", "program": "dft", "known_error": "In our tests on 74 crystals, 83 quadrupole couplings of various elements lay typically 10% from the measured ones, and within 25% four times in five, though small ones can be far off."}, "notes": ["The gradients are for atoms at rest. Vzz is the tensor's principal value of largest size.", "Spin–orbit coupling is left out, which can move the gradients at and beside Te. In our tests it moved some heavy elements' by next to nothing, and Bi's in Bi₂Se₃ by over half."], "structure": {"cell": {"a": 4.052, "c": 5.162}, "sites": [["Pd", "1a", 0, 0, 0], ["Te", "2d", "1/3", "2/3", 0.2658]], "relaxed_in": "r²SCAN+rVV10", "starting_structure": "a measured one from the Crystallography Open Database"}, "values": {"sites": {"Pd": {"Vzz_1e21_V_per_m2": null}, "Te": {"Vzz_1e21_V_per_m2": 9.59, "asymmetry": 0.0, "Vzz_axis": "along c"}}}, "ground_state": {"method": "r²SCAN+rVV10", "program": "dft", "energy_above_hull_meV_per_atom": 0, "magnetic_order": "none"}, "notes_on_the_results": {"notes": ["In 10²¹ V/m², Vzz comes out as +1.83 (asymmetry 0.00) at Pd. That isn't given as a value, since it's what is left of large parts that cancel, on which our codes have disagreed.", "By Löwdin's projections, Te's p orbital along the axis of Vzz holds 1.32 electrons, and the two across it 1.40 each on average. These counts move charge from anions to cations, so they compare only between sites with like neighbours, and to about 0.03 electron. So small an imbalance says little about the gradient."]}, "run_times": {"this_property": ["r²SCAN+rVV10 single point with electric field gradients, 2 runs (3 atoms): 10 s (6,174 k-points) and 13 s (16,896 k-points) on 16 vCPUs (AMD EPYC).", "r²SCAN+rVV10 single point (3 atoms, 3,328 k-points): 12 s on 4 vCPUs (AMD EPYC).", "Together these used 6.9 vCPU-minutes."]}}